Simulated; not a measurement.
{"reaction": "[Fe(C₂H₄NO₂)₂(H₂O)₂]⁺ + C₂H₄NO₂⁻ ⇌ [Fe(C₂H₄NO₂)₃] + 2 H₂O", "what": "Binding of C₂H₄NO₂⁻, to give Fe(III) with 3 × glycinate, at a net charge of 0", "ligand": {"name": "glycinate", "as_a_neutral_molecule": "C₂H₅NO₂", "SMILES_without_its_movable_protons,_and_with_its_donors_numbered": "[NH2:1]CC([O-:2])=[O:3]"}, "about": "An equilibrium in water at 25 °C and infinite dilution, of the sort that decides what wet etches, cleans and polishes dissolve and keep in solution. A complex here has one central atom, and is given in its lowest form found, with whatever number of bound waters that has. Ions and ligands are crossed to fill series, so many of these species would really precipitate, polymerise or react further, or form too slowly to be seen, and none of that is considered.", "series": ["Binding of C₂H₄NO₂⁻, to give M(III) with 3 × glycinate, at a net charge of 0", "Binding of L, with a charge of −1, to give Fe(III) with 3 × L, at a net charge of 0", "Binding of C₂H₄NO₂⁻, to give Fe(III) with n × glycinate, at a net charge of +3 − n"], "method": {"solvent": "There are two models of the water, both inside a continuum. The fuller one gives each solute 12 explicit outer waters, beyond any that are bound to its centre. The other has no outer waters. The continuum has no hydrogen bonds, and hydrates small or highly charged ions too weakly, so without outer waters a reaction that neutralises charge is often too favourable by many powers of ten.", "structures": "The learned potential OrbMol-v2, with a cheap continuum and corrections from DFT, searched the number of bound waters, the donors, the protons' places, the shape and the conformation. The lowest forms were then relaxed in B3LYP-D4 by PySCF, in C-PCM water with SMD's radii, with def2-SVP on H to F, def2-TZVP on heavier atoms (less the main groups' f functions), and diffuse functions on N, chalcogens and halogens. They were ranked by their free energy in ωB97M-V, the main method, less 8 kJ/mol for each bound water, which is our estimate of its gain from outer waters. The lowest was given outer waters, as were any close second and any likely form with one or two more bound waters, which may last only among outer ones. The lowest of those was then taken, by that method and the potential's vibrations, or by DFT's own where those were in doubt. It's used in every method. The model with no outer waters uses the form from which that cluster was begun, which needn't be its own lowest. Except under its clusters, a species is described below as it is with no outer waters.", "outer_waters": "The learned potential searched about 250 arrangements of the outer waters on that form, and B3LYP-D4 relaxed the whole of the likeliest cluster in which the solute keeps its protons and ligands. Its vibrations are from one-sided differences of DFT's forces, less the potential's estimate of their anharmonic error. A solute X has the chemical potential of X(H₂O)₁₂, less that of (H₂O)₁₂ at a twelfth of the liquid's concentration. One minimum so stands for the liquid's many arrangements. Bound waters may come off as it relaxes, which leaves more than 12 outer ones, and those further ones are subtracted at water's own chemical potential. The solute's conformation isn't searched again among the waters, so it may keep an inner hydrogen bond that they would really open. A free ligand, or an ion with only water's ligands, usually has the mean of two or three independent searches. Any CCSD(T) value with outer waters is ωB97M-V's, plus what CCSD(T) changes in the reaction without them, in which each proton is for this counted as H₃O⁺ less H₂O. There is none if a species has another form among the waters.", "free_energies": "All methods share the terms for nuclear motion: a rigid rotor with B3LYP-D4's unscaled harmonic vibrations, from differences of its forces, with Grimme's free-rotor entropy for modes under about 100 cm⁻¹. Small imaginary wavenumbers, which waters' nearly free turns often give, count as real. The terms include the spin's multiplicity and the symmetry number, which for a complex and its clusters is that of its donors on the nearest ideal polyhedron, halved if it's chiral and its ligand isn't. A linear complex has the whole molecule's, if that is larger. Other forms, conformers and orbital degeneracy aren't counted. Solutes are at 1 mol/L, and water is the pure liquid.", "stand_ins": "So it searched again, with a closed-shell element standing in for the centre, for the forms of [Fe(C₂H₄NO₂)₂(H₂O)₂]⁺, and for the forms of [Fe(C₂H₄NO₂)₃]. DFT relaxed both results with the real element, and the second was taken if it was clearly lower or a new form.", "energies": "Final energies are single points by PySCF, in the def2-TZVPD basis with density fitting, in SMD's continuum of water at 25 °C, with SMD18's radii for Br and I and at least 2 Å for each metal. Elements past Kr have def2's scalar-relativistic core potentials, and there is no other relativity, no spin–orbit coupling and no counterpoise correction. The second continuum is C-PCM, with 1.2 times the van der Waals radii (1.32 Å for H, and at least 2.4 Å for metals) and no surface tensions. The values in a vacuum are on the same structures. There most ions with two or more negative charges don't bind their last electrons, which only the basis holds in. Open shells are unrestricted. Several fillings of the centre's open shell were tried where its levels lie close.", "water": "With outer waters, a water molecule's chemical potential is the step from (H₂O)₁₂ to (H₂O)₁₃, by the means of about 16 searches of each. Without them, it's that of one molecule in the continuum, at 55.34 mol/L.", "properties": "Charges, spins and Wiberg's bond orders are of ωB97M-V's orbitals in SMD, in intrinsic atomic orbitals that are built on the free atoms' Hartree–Fock orbitals. The frontier levels are that calculation's too, where the lowest empty one is often a diffuse state, and the dipole is about the centre of mass.", "tests": "Of 464 species that were searched again with twice the starts, 13 came out over 14 kJ/mol lower with outer waters, which is 2.5 powers of ten in a constant, and 13 as much higher. The largest fall was 25 kJ/mol. Of 925 searches of outer waters on ions that had several, 1 ended over 25 kJ/mol above their middle one, or the lower of two. Such a stray is left out, but wouldn't be noticed in a complex with a ligand, which nearly always has only one. In 189 reactions with no outer waters, ωB97M-V/def2-QZVPPD was 2.9 kJ/mol from the main method on average (4.2% of their free energies' mean size). In 189 reactions with no outer waters, ωB97M-V by Psi4 was 0.9 kJ/mol from the main method on average (1.3% of their free energies' mean size).", "runs": "The runs below include those on rival forms, whose warnings needn't apply to the forms that are used."}, "results": [{"model": "with 12 outer waters", "equation": "[Fe(C₂H₄NO₂)₂(H₂O)₂]⁺ + C₂H₄NO₂⁻ ⇌ [Fe(C₂H₄NO₂)₃] + 2 H₂O", "known_error": "Against 553 binding constants that were measured, or follow from measured constants, ωB97M-V's values with 12 outer waters were 2.5 powers of ten off on average (50% of their mean size), with a mean error of +1.8. The other methods' average misses were: PBE0-D3(BJ) 3.3, r²SCAN-D4 2.9, CCSD(T) 2.5 (on 131). Between like-charged cases that differ only in the ion or the ligand, the 2741 changes were off by 67% of their measured mean size, and 92% of the 1754 of a power of ten or more had the right sign. Within one oxidation state, the 2708 changes were off by 67% of their measured mean size, and 92% of the 1736 of a power of ten or more had the right sign. The check of ωB97M-V, whose marks were 2 powers of ten, 50% and 85%, was missed. For the 172 with a ligand that we class, like this one, as binding by two donors, the mean error was +2.3, with a standard deviation of 1.8. For the 47 with this case's charges, the mean error was +0.0, with a standard deviation of 2.1. For the 19 with this ion, the mean error was +2.4, with a standard deviation of 4.2. For the 20 with this ligand, the mean error was +0.5, with a standard deviation of 1.9.", "scatter": "Independent searches of one solute's outer waters scatter by about 6 kJ/mol, which here is a standard deviation of about 1.5 in the value.", "log₁₀ K of binding": {"ωB97M-V": 5.6, "PBE0-D3(BJ)": 6.5, "r²SCAN-D4": 4.4}, "agreement": "The 3 methods agree in sign, and span 2.1, or 38% of ωB97M-V's value. They share the structures and the model of the water, whose errors aren't in that spread."}, {"model": "with no outer waters", "equation": "[Fe(C₂H₄NO₂)₂(H₂O)₂]⁺ + C₂H₄NO₂⁻ ⇌ [Fe(C₂H₄NO₂)₃] + 2 H₂O", "known_error": "Against 553 binding constants that were measured, or follow from measured constants, ωB97M-V's values with no outer waters were 9.3 powers of ten off on average (185% of their mean size), with a mean error of +9.3. The other methods' average misses were: PBE0-D3(BJ) 10.0, r²SCAN-D4 10.1, LC-ωPBE-D3(BJ) 10.4, CCSD(T) 9.1 (on 188). Between like-charged cases that differ only in the ion or the ligand, the 2741 changes were off by 121% of their measured mean size, and 93% of the 1754 of a power of ten or more had the right sign. Within one oxidation state, the 2708 changes were off by 120% of their measured mean size, and 93% of the 1736 of a power of ten or more had the right sign. The check of ωB97M-V, whose marks were 2 powers of ten, 50% and 85%, was missed. For the 172 with a ligand that we class, like this one, as binding by two donors, the mean error was +9.8, with a standard deviation of 4.6. For the 47 with this case's charges, the mean error was +7.4, with a standard deviation of 4.2. For the 19 with this ion, the mean error was +18.2, with a standard deviation of 9.7. For the 20 with this ligand, the mean error was +7.0, with a standard deviation of 3.0.", "log₁₀ K of binding": {"ωB97M-V": 16.2, "PBE0-D3(BJ)": 16.9, "r²SCAN-D4": 16.0, "LC-ωPBE-D3(BJ)": 17.7}, "agreement": "The 4 methods agree in sign, and span 1.7, or 10% of ωB97M-V's value. They share the structures and the model of the water, whose errors aren't in that spread.", "in_another_continuum": {"ωB97M-V in C-PCM": 21.0}}], "free_energy's_parts_kJ_per_mol": {"ωB97M-V energy in a vacuum": -558.6, "ωB97M-V SMD solvation": 471.2, "B3LYP-D4 nuclear motion, with spin and symmetry": -5.0, "total with no outer waters": -92.4, "ωB97M-V change to the model with outer waters": 60.3, "total with 12 outer waters": -32.2}, "species": [{"species": "[Fe(C₂H₄NO₂)₂(H₂O)₂]⁺", "spin": "sextet", "spins_tried": ["sextet"], "ωB97M-V_⟨S²⟩": 8.755, "coordination_number": 6, "shape": "octahedral", "opposite_each_other": ["H₂O and carboxyl O of C₂H₄NO₂", "H₂O and carboxyl O of C₂H₄NO₂", "amine N of C₂H₄NO₂ and amine N of C₂H₄NO₂"], "bonds_to_the_centre": [{"donor": "carboxyl O of C₂H₄NO₂", "B3LYP-D4_lengths_Å": [1.965, 1.967], "ωB97M-V_bond_orders": [0.37, 0.37]}, {"donor": "amine N of C₂H₄NO₂", "B3LYP-D4_lengths_Å": [2.151, 2.152], "ωB97M-V_bond_orders": [0.26, 0.26]}, {"donor": "H₂O", "B3LYP-D4_lengths_Å": [2.102, 2.103], "ωB97M-V_bond_orders": [0.2, 0.2]}], "ωB97M-V_charges_e": {"Fe": 1.9, "C₂H₄NO₂, on average": -0.57, "H₂O, on average": 0.12}, "ωB97M-V_spin_on_the_centre": 4.31, "most_positive_proton": {"on": "O", "ωB97M-V_charge_e": 0.448, "B3LYP-D4_bond_length_Å": 0.973}, "ωB97M-V_levels_eV": {"highest filled": -10.081, "lowest empty": -1.351}, "ωB97M-V_dipole_D": 21.07, "ωB97M-V_SMD_solvation_energy_kJ_per_mol": -444.6, "B3LYP-D4_zero_point_energy_kJ_per_mol": 499.1, "symmetry_number": 1.0, "searched": {"relaxations by the learned potential": 1320, "constitutions ranked by DFT": 154, "forms that DFT began to relax": 37}, "other_forms": [{"form": "[Fe(C₂H₄NO₂)(C₂H₅NO₂)(OH)(H₂O)₂]⁺", "spin": "sextet", "shape": "octahedral", "donors": {"carboxyl O of C₂H₅NO₂": 1, "amine N of C₂H₄NO₂": 1, "carboxyl O of C₂H₄NO₂": 1, "OH": 1, "H₂O": 2}, "the_ligands'_movable_protons_are_on": {"amine N": 1}, "free_energy_above_it_with_no_outer_waters_kJ_per_mol": {"ωB97M-V": 9.8, "PBE0-D3(BJ)": 10.6, "r²SCAN-D4": 2.6, "LC-ωPBE-D3(BJ)": 14.4}}, {"form": "[Fe(C₂H₄NO₂)(C₂H₅NO₂)(OH)(H₂O)₃]⁺", "spin": "sextet", "shape": "octahedral", "donors": {"amine N of C₂H₄NO₂": 1, "carboxyl O of C₂H₅NO₂": 1, "H₂O": 3, "OH": 1}, "the_ligands'_movable_protons_are_on": {"amine N": 1}, "free_energy_above_it_with_no_outer_waters_kJ_per_mol": {"ωB97M-V": 29.8, "PBE0-D3(BJ)": 29.7, "r²SCAN-D4": 18.7, "LC-ωPBE-D3(BJ)": 38.3}}], "forms_compared_with_outer_waters": {"about": "Each is from its own search, and as DFT left it. Their free energies are by ωB97M-V and the learned potential's vibrations, and are unsure by about 10 kJ/mol. ", "forms": [{"form": "[Fe(C₂H₄NO₂)₂(H₂O)₂]⁺", "spin": "sextet", "shape": "octahedral", "donors": {"amine N of C₂H₄NO₂": 2, "carboxyl O of C₂H₄NO₂": 2, "H₂O": 2}, "free_energy_kJ_per_mol": 0}, {"form": "[Fe(C₂H₄NO₂)(C₂H₅NO₂)(OH)(H₂O)₂]⁺", "spin": "sextet", "shape": "octahedral", "donors": {"carboxyl O of C₂H₅NO₂": 1, "amine N of C₂H₄NO₂": 1, "carboxyl O of C₂H₄NO₂": 1, "OH": 1, "H₂O": 2}, "the_ligands'_movable_protons_are_on": {"amine N": 1}, "free_energy_kJ_per_mol": 13}, {"form": "[Fe(C₂H₄NO₂)(C₂H₅NO₂)(OH)(H₂O)₃]⁺", "spin": "sextet", "shape": "octahedral", "donors": {"amine N of C₂H₄NO₂": 1, "carboxyl O of C₂H₅NO₂": 1, "H₂O": 3, "OH": 1}, "the_ligands'_movable_protons_are_on": {"amine N": 1}, "free_energy_kJ_per_mol": 22}]}, "its_clusters_with_outer_waters": [{"hydrogen_bonds_given_to_the_outer_waters": 8, "hydrogen_bonds_taken_from_them": 3, "ωB97M-V_charge_on_them_e": 0.29, "B3LYP-D4_bonds_to_the_centre_Å": {"carboxyl O of C₂H₄NO₂": [1.991, 1.997], "amine N of C₂H₄NO₂": [2.152, 2.153], "H₂O": [2.05, 2.074]}, "ωB97M-V_chemical_potential_less_that_with_no_outer_waters_kJ_per_mol": -38.9}]}, {"species": "C₂H₄NO₂⁻", "spin": "singlet", "most_positive_proton": {"on": "N", "ωB97M-V_charge_e": 0.298, "B3LYP-D4_bond_length_Å": 1.021}, "ωB97M-V_most_negative_donor's_charge_e": -0.8, "ωB97M-V_levels_eV": {"highest filled": -9.152, "lowest empty": 1.204}, "ωB97M-V_dipole_D": 8.14, "ωB97M-V_SMD_solvation_energy_kJ_per_mol": -314.9, "B3LYP-D4_zero_point_energy_kJ_per_mol": 174.2, "symmetry_number": 1, "searched": {"relaxations by the learned potential": 132, "constitutions ranked by DFT": 1, "forms that DFT began to relax": 1}, "its_clusters_with_outer_waters": [{"hydrogen_bonds_given_to_the_outer_waters": 0, "hydrogen_bonds_taken_from_them": 6, "ωB97M-V_charge_on_them_e": -0.44, "ωB97M-V_chemical_potential_less_that_with_no_outer_waters_kJ_per_mol": -21.5}, {"hydrogen_bonds_given_to_the_outer_waters": 0, "hydrogen_bonds_taken_from_them": 6, "ωB97M-V_charge_on_them_e": -0.46, "ωB97M-V_chemical_potential_less_that_with_no_outer_waters_kJ_per_mol": -17.7}, {"hydrogen_bonds_given_to_the_outer_waters": 0, "hydrogen_bonds_taken_from_them": 5, "ωB97M-V_charge_on_them_e": -0.42, "ωB97M-V_chemical_potential_less_that_with_no_outer_waters_kJ_per_mol": -10.9}]}, {"species": "[Fe(C₂H₄NO₂)₃]", "spin": "sextet", "spins_tried": ["sextet", "doublet"], "ωB97M-V_⟨S²⟩": 8.755, "coordination_number": 6, "shape": "distorted octahedral", "opposite_each_other": ["amine N of C₂H₄NO₂ and amine N of C₂H₄NO₂", "amine N of C₂H₄NO₂ and carboxyl O of C₂H₄NO₂", "carboxyl O of C₂H₄NO₂ and carboxyl O of C₂H₄NO₂"], "bonds_to_the_centre": [{"donor": "carboxyl O of C₂H₄NO₂", "B3LYP-D4_lengths_Å": [1.993, 2.004, 2.015], "ωB97M-V_bond_orders": [0.32, 0.31, 0.3]}, {"donor": "amine N of C₂H₄NO₂", "B3LYP-D4_lengths_Å": [2.157, 2.162, 2.175], "ωB97M-V_bond_orders": [0.25, 0.25, 0.24]}], "ωB97M-V_charges_e": {"Fe": 1.87, "C₂H₄NO₂, on average": -0.62}, "ωB97M-V_spin_on_the_centre": 4.3, "most_positive_proton": {"on": "N", "ωB97M-V_charge_e": 0.346, "B3LYP-D4_bond_length_Å": 1.023}, "ωB97M-V_levels_eV": {"highest filled": -9.846, "lowest empty": -0.972}, "ωB97M-V_dipole_D": 12.78, "ωB97M-V_SMD_solvation_energy_kJ_per_mol": -226.7, "B3LYP-D4_zero_point_energy_kJ_per_mol": 553.3, "symmetry_number": 0.5, "searched": {"relaxations by the learned potential": 1056, "constitutions ranked by DFT": 87, "forms that DFT began to relax": 27}, "other_forms": [{"form": "[Fe(C₂H₄NO₂)₂(C₂H₅NO₂)(OH)]", "spin": "sextet", "shape": "octahedral", "donors": {"amine N of C₂H₄NO₂": 2, "carboxyl O of C₂H₄NO₂": 2, "carboxyl O of C₂H₅NO₂": 1, "OH": 1}, "the_ligands'_movable_protons_are_on": {"amine N": 1}, "free_energy_above_it_with_no_outer_waters_kJ_per_mol": {"ωB97M-V": 22.1, "PBE0-D3(BJ)": 23.2, "r²SCAN-D4": 14.0, "LC-ωPBE-D3(BJ)": 27.5}}, {"form": "[Fe(C₂H₄NO₂)₃]", "spin": "doublet", "shape": "octahedral", "donors": {"amine N of C₂H₄NO₂": 3, "carboxyl O of C₂H₄NO₂": 3}, "free_energy_above_it_with_no_outer_waters_kJ_per_mol": {"ωB97M-V": 19.8, "PBE0-D3(BJ)": 51.6, "r²SCAN-D4": 13.7, "LC-ωPBE-D3(BJ)": 7.7}}], "B3LYP-D4_harmonic_wavenumbers_cm⁻¹": "32 38 56 65 67 72 102 123 127 135 158 180 226 247 258 309 321 328 416 432 437 504 507 510 572 578 583 585 592 592 717 717 721 911 914 918 935 939 939 1055 1062 1067 1072 1075 1076 1154 1156 1160 1307 1311 1312 1331 1336 1342 1366 1372 1377 1420 1422 1427 1577 1580 1580 1651 1657 1670 3076 3076 3077 3136 3136 3137 3476 3477 3482 3548 3550 3550", "B3LYP-D4_atoms_Å": "Fe 0.000 0.000 0.000; N 0.832 -1.832 -0.826; C -0.118 -2.418 -1.785; C -1.096 -1.363 -2.296; O -1.143 -0.264 -1.611; O -1.802 -1.588 -3.281; H 1.720 -1.612 -1.284; H 1.052 -2.486 -0.071; H -0.720 -3.188 -1.278; H 0.387 -2.895 -2.637; N 1.596 1.204 -0.822; C 1.524 2.558 -0.249; C 0.107 2.871 0.227; O -0.683 1.852 0.346; O -0.218 4.029 0.502; H 2.514 0.784 -0.659; H 1.460 1.232 -1.836; H 2.175 2.611 0.637; H 1.855 3.331 -0.957; N -1.463 -0.859 1.331; C -1.006 -0.726 2.724; C 0.512 -0.569 2.786; O 1.094 -0.273 1.670; O 1.106 -0.691 3.862; H -2.377 -0.421 1.194; H -1.571 -1.845 1.076; H -1.439 0.186 3.162; H -1.315 -1.577 3.348", "forms_compared_with_outer_waters": {"about": "Each is from its own search, and as DFT left it. Their free energies are by ωB97M-V and the learned potential's vibrations, and are unsure by about 10 kJ/mol. ", "forms": [{"form": "[Fe(C₂H₄NO₂)₃]", "spin": "sextet", "shape": "octahedral", "donors": {"amine N of C₂H₄NO₂": 3, "carboxyl O of C₂H₄NO₂": 3}, "free_energy_kJ_per_mol": 0}, {"form": "[Fe(C₂H₄NO₂)₃]", "spin": "doublet", "shape": "octahedral", "donors": {"amine N of C₂H₄NO₂": 3, "carboxyl O of C₂H₄NO₂": 3}, "free_energy_kJ_per_mol": 5}, {"form": "[Fe(C₂H₄NO₂)₂(C₂H₅NO₂)(OH)]", "spin": "sextet", "shape": "octahedral", "donors": {"amine N of C₂H₄NO₂": 2, "carboxyl O of C₂H₄NO₂": 2, "carboxyl O of C₂H₅NO₂": 1, "OH": 1}, "the_ligands'_movable_protons_are_on": {"amine N": 1}, "free_energy_kJ_per_mol": 11}]}, "its_clusters_with_outer_waters": [{"hydrogen_bonds_given_to_the_outer_waters": 4, "hydrogen_bonds_taken_from_them": 6, "ωB97M-V_charge_on_them_e": -0.19, "B3LYP-D4_bonds_to_the_centre_Å": {"carboxyl O of C₂H₄NO₂": [1.985, 2.03, 2.037], "amine N of C₂H₄NO₂": [2.125, 2.15, 2.167]}, "ωB97M-V_chemical_potential_less_that_with_no_outer_waters_kJ_per_mol": -13.4}], "the_first_cluster's_B3LYP-D4_atoms_Å": "Fe 0.000 0.000 0.000; N 0.504 -1.958 -0.730; C -0.436 -2.360 -1.785; C -1.732 -1.572 -1.660; O -1.665 -0.493 -0.961; O -2.773 -1.944 -2.225; H 1.484 -2.014 -1.052; H 0.394 -2.577 0.080; H -0.653 -3.437 -1.772; H -0.009 -2.114 -2.770; N 1.132 0.955 -1.581; C 1.252 2.392 -1.293; C 0.103 2.861 -0.407; O -0.603 1.933 0.147; O -0.093 4.070 -0.230; H 2.051 0.528 -1.711; H 0.612 0.802 -2.450; H 2.182 2.573 -0.734; H 1.284 3.005 -2.205; N -0.788 -0.487 1.913; C 0.117 -0.037 2.973; C 1.547 0.042 2.453; O 1.667 0.079 1.167; O 2.502 0.098 3.238; H -1.747 -0.123 2.024; H -0.871 -1.515 1.904; H -0.162 0.980 3.290; H 0.086 -0.685 3.862; O -4.487 0.272 -2.176; H -5.371 -0.014 -1.899; H -3.942 -0.550 -2.179; O -4.626 1.959 3.740; H -5.581 1.955 3.905; H -4.480 2.682 3.075; O 3.261 -1.872 -1.754; H 3.680 -1.217 -1.141; H 3.794 -2.675 -1.669; O -3.849 -2.343 0.756; H -3.838 -1.443 1.161; H -3.858 -2.185 -0.202; O -3.455 1.980 -0.256; H -2.478 1.956 -0.279; H -3.777 1.393 -0.982; O 6.756 1.621 3.691; H 6.589 1.601 4.645; H 6.164 0.925 3.320; O -3.638 0.179 1.849; H -3.619 0.826 1.105; H -4.055 0.672 2.592; O -4.119 3.783 1.773; H -3.221 4.174 1.894; H -4.008 3.181 1.006; O 5.120 -0.299 2.537; H 4.171 -0.166 2.790; H 5.336 -1.201 2.818; O -1.540 4.755 2.021; H -1.475 5.720 2.084; H -1.047 4.518 1.198; O 4.124 0.109 -0.066; H 3.243 0.175 0.369; H 4.709 -0.102 0.691; O -1.330 -3.345 1.303; H -2.253 -3.047 1.106; H -1.427 -4.023 1.987"}], "run_times": ["a search by a learned potential (OrbMol-v2, with a cheap continuum), with single points by B3LYP-D4 in C-PCM water in PySCF, 2 runs (31 atoms): 977 to 1,075 s each on 16 vCPUs (AMD EPYC, Intel Xeon).", "relaxation of the likeliest forms by B3LYP-D4 in C-PCM water, in PySCF, 8 runs (28 to 34 atoms): 584 to 3,752 s each on 16 vCPUs (AMD EPYC, Intel Xeon).", "a search by a learned potential (OrbMol-v2, with a cheap continuum), with single points and forces by B3LYP-D4 in C-PCM water in PySCF, 4 runs (31 to 37 atoms): 1,059 to 3,046 s each on 16 vCPUs (AMD EPYC, Intel Xeon).", "a search by a learned potential (OrbMol-v2, with a cheap continuum and a closed-shell stand-in for the centre), with single points and forces by B3LYP-D4 in C-PCM water in PySCF, 2 runs (31 to 37 atoms): 936 to 2,356 s each on 16 vCPUs (Intel Xeon).", "a search by a learned potential (OrbMol-v2, with a cheap continuum), with single points by B3LYP-D4 in C-PCM water in PySCF, 2 runs (3 to 9 atoms): 18 to 51 s each on 8 vCPUs (AMD EPYC).", "relaxation of the likeliest forms by B3LYP-D4 in C-PCM water, in PySCF, 2 runs (3 to 9 atoms): 17 to 30 s each on 4 vCPUs (AMD EPYC).", "vibrations by B3LYP-D4 in C-PCM water, in PySCF, 2 runs (3 to 9 atoms): 5 to 64 s each on 4 vCPUs (AMD EPYC, Intel Xeon).", "def2-TZVPD single points in PySCF, in four functionals in SMD water, and in ωB97M-V also in C-PCM and a vacuum, 8 runs (3 to 25 atoms): 11 to 1,795 s each on 4 vCPUs (AMD EPYC, Intel Xeon).", "def2-TZVPD single points in PySCF, in four functionals in SMD water, and in ωB97M-V also in C-PCM and a vacuum, 20 runs (28 to 34 atoms): 1,011 to 2,725 s each on 8 vCPUs (AMD EPYC, Intel Xeon).", "vibrations by B3LYP-D4 in C-PCM water, in PySCF (25 atoms): 1,240 s on 16 vCPUs (AMD EPYC).", "vibrations by B3LYP-D4 in C-PCM water, in PySCF, 5 runs (28 to 31 atoms): 886 to 2,348 s each on 32 vCPUs (AMD EPYC, Intel Xeon).", "a search of outer waters by a learned potential (OrbMol-v2, with a cheap continuum), 9 runs (45 to 67 atoms): 724 to 1,939 s each on 32 vCPUs (AMD EPYC, Intel Xeon).", "relaxation with outer waters by B3LYP-D4 in C-PCM water, in PySCF, 6 runs (61 to 67 atoms): 1,366 to 3,305 s each on 32 vCPUs (AMD EPYC, Intel Xeon).", "def2-TZVPD single points in PySCF, in three functionals in SMD water, 5 runs (61 to 67 atoms): 1,731 to 5,138 s each on 32 vCPUs (AMD EPYC).", "vibrations with outer waters by B3LYP-D4 in C-PCM water, in PySCF, 14 runs (45 to 64 atoms): 1,414 to 3,650 s each on 32 vCPUs (AMD EPYC, Intel Xeon).", "relaxation with outer waters by B3LYP-D4 in C-PCM water, in PySCF, 3 runs (45 atoms): 525 to 1,038 s each on 16 vCPUs (AMD EPYC).", "def2-TZVPD single points in PySCF, in three functionals in SMD water, 3 runs (45 atoms): 602 to 894 s each on 16 vCPUs (AMD EPYC).", "def2-TZVPD single points in PySCF, in three functionals in SMD water (67 atoms): 2,263 s on 60 vCPUs (AMD EPYC)."]}